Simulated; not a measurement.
{"formula": "YCu3S3", "space_group": "R-3", "property": "band gap under pressure", "method": {"name": "r²SCAN, from cells of slightly less and more volume with the shape and atoms relaxed, at 0 K", "program": "dft", "known_error": "In our tests of r²SCAN on nine mostly stiff crystals without moments, the gap's dE/d ln V was on average 1.0 eV from the measured one and its dE/dP 7 meV per GPa, though a soft crystal's error per GPa can be many times that."}, "notes": ["The remaining notes are on the crystal's structure and ground state.", "r²SCAN puts Cu's and Ag's filled d levels too high, so such a compound's gap is typically 0.6 to 1.1 eV too narrow, and can close."], "caution": "Some of these results are doubtful; see the notes after them.", "structure": {"cell": {"a": 6.658, "c": 19.115}, "sites": [["Y", "6c", 0, 0, 0.1665], ["Cu", "18f", 0.0001, 0.3389, 0.6237], ["S", "18f", -0.0002, 0.334, 0.0824]], "relaxed_in": "r²SCAN", "starting_structure": "a calculated one from the Materials Project"}, "values": {"gap_slope_with_pressure_meV_per_GPa": -10.6, "gap_slope_with_log_volume_eV": 0.88, "least_direct_gap_slope_with_log_volume_eV": -2.39, "hydrostatic_bulk_modulus_GPa": 83.7}, "ground_state": {"method": "r²SCAN", "program": "dft", "energy_above_hull_meV_per_atom": 0, "band_gap_eV": 1.51, "magnetic_order": "none"}, "notes_on_the_results": {"notes": ["With 2% less and more volume (steps of 0.02 in ln V), and the shape and atoms relaxed, the pressure changes by +1.74 and −1.61 GPa, which is a bulk modulus of 83.7 GPa. Each 1% of volume changes a by 0.34% and c by 0.33%.", "The r²SCAN gap changes by −17 meV when squeezed and by +19 meV when stretched, so dE/d ln V is 0.88 eV and dE/dP is −10.6 meV per GPa.", "The least direct gap changes by +44 meV when squeezed and by −51 meV when stretched, so its dE/d ln V is −2.39 eV and its dE/dP is 28.6 meV per GPa.", "A slope of under 1 eV in the volume is within the method's error, so even its sign is unsure.", "The remaining notes are on the crystal's structure and ground state.", "An estimate puts this formula's other structure higher. It rests on a stored DFT result in the DFT code's r²SCAN+rVV10, shifted by a fit to the scale of the DFT code's r²SCAN. Only the shift depends on a structure that a learned potential relaxed."]}, "run_times": {"this_property": ["r²SCAN relaxation in a fixed cell, 5 runs (14 atoms, 196 k-points): from 10 s (1 step) to 16 s (4 steps) on 16 vCPUs (AMD EPYC), summing to 68 s.", "r²SCAN single point with band energies, 3 runs (14 atoms, 50 k-points, bands at 39 k-points): 16 to 19 s each on 4 vCPUs (AMD EPYC), summing to 51 s.", "Together these used 22 vCPU-minutes."]}}